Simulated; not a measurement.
{"formula": "CrCoRh6", "space_group": "P4/mmm", "property": "magnetocrystalline anisotropy and orbital moments", "method": {"name": "r²SCAN with spin–orbit coupling, in the projected form, by second variation, summed by tetrahedra", "program": "dft", "known_error": "On 20 ferromagnetic metals in our tests, given their measured structures and orders, it had the measured easy direction for 16 and the anisotropy constant within a factor of two for 10, but another order can reverse its sign. r²SCAN has no unique form for spins that can tilt. On 60 random magnets with small cells, in the DFT code but with smearing, older PAW data and coarser k-meshes, the spin–orbit part in its multicollinear form, which we trust less, differed from the projected form's by a median of 21%, and had the other sign for 6. In the projected form, second variation came within 10% of self-consistent runs for 56 of the 58 of those that had both."}, "notes": ["In the calculated order, spins are opposed in all of the Co–Co pairs at 3.75 Å and in all of the Cr–Cr pairs at 3.75 Å. The real crystal's pattern can be another.", "The anisotropy is for 0 K, and includes the dipolar energy. We haven't tested the orbital moments against measurements.", "An element's sites are numbered as they come in the structure.", "The remaining notes are on the crystal's structure and ground state.", "r²SCAN puts the magnetic metals Cr, Fe and Co too low in energy beside many of their compounds, so one that has been made can seem unstable, most of all where that element is among its competing phases.", "r²SCAN can give a metal moments that are too large, or that the real one lacks, and can choose the wrong order."], "caution": "Some of these results are doubtful; see the notes after them.", "structure": {"cell": {"a": 5.338, "c": 3.753}, "sites": [["Cr", "1a", 0, 0, 0], ["Co", "1c", 0.5, 0.5, 0], ["Rh", "2f", 0, 0.5, 0], ["Rh", "4k", 0.2497, 0.2497, 0.5]], "relaxed_in": "r²SCAN", "starting_structure": "a calculated one from the Alexandria database"}, "values": {"anisotropy_constant_MJ_per_m3": -0.21, "anisotropy_energy_meV_per_magnetic_atom": -0.071, "easy_plane_at_right_angles_to": "c", "direction_is_clear_of_the_k_point_error": true, "orbital_moments_μB": {"spins along c": {"Cr": 0.012, "Co": 0.097, "Rh1": -0.018}, "spins along a": {"Cr": 0.012, "Co": 0.088, "Rh1": -0.008}}}, "ground_state": {"method": "r²SCAN", "program": "dft", "energy_above_hull_meV_per_atom": 19, "magnetic_order": "antiferromagnetic"}, "notes_on_the_results": {"notes": ["Spin–orbit coupling is added to the collinear state by second variation. In r²SCAN the spin moments within atomic spheres are Cr ±2.61, Co ±2.27, Rh1 ±0.04 μB. The magnetic atoms are taken to be those of Cr and Co.", "The spins lie in the plane at right angles to c. Along c they cost 0.071 meV per magnetic atom more, so K = −0.211 MJ/m³, to within about 0.018 from the k-points and how they are summed.", "In meV per magnetic atom, the energy along a less that along c is made of −0.021 from spin–orbit coupling in second variation with smearing, −0.005 from removing the smearing and −0.045 from the dipolar fields between the atoms (without a sample's shape). Half the change in each element's spin–orbit energy is Cr −0.027, Co +0.186, Rh −0.184. That splits what two elements cause together equally between them, and would add up to the first part if second order were exact.", "Orbital moments are means over a site's atoms, projected on orthogonalised (Löwdin) atomic orbitals, in second variation, and positive where parallel to the atom's spin.", "The elements' parts nearly cancel, so second variation may be far off a self-consistent result.", "The dipolar part is summed over the spin density of the run without spin–orbit coupling. It leaves out each atom's field on itself, taking an atom to be all the points that lie nearest to it.", "In its projected form, r²SCAN sees the spin density only along the direction that is being tested, so a tilt of the spins away from that direction has no exchange field.", "The finest k-mesh has 6,615 points. The directions' energies are summed on it by tetrahedra, which have no smearing but converge more slowly with the k-mesh. The density, the spin and orbital moments and the elements' shares have a Gaussian smearing of 0.1 eV. The PAW data and the cutoff, of 561 eV, are the defaults of the DFT code."]}, "run_times": {"this_property": ["r²SCAN single point (16 atoms, 245 k-points, spin-polarised): 42 s on 8 vCPUs (Intel Xeon).", "NumPy and SciPy, dipolar sum over the spin density: 8 s on 8 vCPUs (Intel Xeon).", "r²SCAN single point with force-theorem magnetic anisotropy, continued from the converged state, 2 runs (16 atoms, 245 k-points, spin-polarised): 6.8 min (1,960-point k-mesh for the non-self-consistent bands) and 13 min (6,615-point k-mesh for the non-self-consistent bands) on 8 vCPUs (Intel Xeon).", "Together these used 2.8 vCPU-hours."]}}